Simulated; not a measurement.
{"property": "adsorption energy", "adsorbate": "Hf(NMe2)4", "adsorbate_name": "tetrakis(dimethylamido)hafnium", "adsorbate_formula": "C8H24HfN4", "surface": "bare NiSi(010), in the setting Pnma, whose b is the shortest axis", "series": ["Adsorption of compounds of Hf on bare NiSi(010), in the setting Pnma, whose b is the shortest axis, changing the ligands", "Adsorption of the compounds M(NMe2)4 on bare NiSi(010), in the setting Pnma, whose b is the shortest axis, changing the central atom M", "Adsorption of Hf(NMe2)4 on bare silicides and aluminides, changing the compound"], "definition": "The energy of the slab with one adsorbate, less those of the relaxed clean slab and the free adsorbate, so that a negative one means binding. It has no zero-point, thermal or spin–orbit term.", "method": "Plane-wave PAW DFT, with a dipole correction and Gaussian smearing of 0.2 eV, extrapolated to none. r²SCAN+rVV10 relaxed the slabs at a cutoff of 570 eV with a shifted 2×2 mesh. rev-vdW-DF2 and vdW-DF2 each relaxed the lowest structure and its references again, with no search of its own (so a looser form may be lower in it) and with the slab scaled to its own lattice, at 510 eV (570 for vdW-DF2). The free adsorbate is in a box, at Γ with 0.01 eV of smearing, relaxed from a conformer that the learned potential OrbMol chose. The DFT code's cutoffs are the middle of a smooth edge, and its single points have its search for lower electronic states. The slab's runs have no spin.", "slab": "The slab was cut from the bulk crystal, with 5 atomic layers. The lowest 2 are held at the bulk's places. Its pattern was then repeated in a wider cell. Its cell has 80 Ni and 80 Si, and one adsorbate on one side, which is 0.44 per nm².", "search": "The learned potential PET-MAD with D3 and another learned potential proposed poses from 240 starts and 48 further moves. DFT took a few steps in 10 trials, and went on to relax 2. The search was for the whole molecule, and didn't look for its reactions, whose products may lie much lower. Starts were put in contact, so a barrier may lie between the gas and a structure here.", "known_errors": "This sort of face wasn't checked against measurements. On others r²SCAN+rVV10 mostly bound small adsorbates too strongly, with mean errors of 23% for atoms, radicals and CO on bare metals, 31% for other molecules there and 41% on bare conducting compounds. Against the RPA on its own structures, on Cu, Ru, Mo and TiN, r²SCAN+rVV10 bound molecules more strongly by 0.42 eV on average (44%, in 38 cases), and atoms and radicals by 0.45 eV (12%, in 17). rev-vdW-DF2 did so by 21% and 13%. In 70 random cases, two searches that were at least as thorough as this one differed by over 0.05 eV in five (by up to 1.2 eV, or about 50%), and in a sixth only one of them found a minimum with the molecule whole. So a lower structure is missed in a few per cent or more. In 25 cases, 1.3 to 2 times the area moved the energy by 0.02 eV on average (1%), and 0.19 at most. On ten metallic faces two more held layers moved CO's and O's energies by 0.06 eV on average (2%), and by 0.13 at most.", "notes": ["This five-layer slab takes a (1×2) distortion of up to 0.5 Å, which is calculated and not a measured one, and an adsorbate can change it.", "The energies here count from a higher, metastable form."], "doubts": ["Some of these results are doubtful; see the notes after them."], "adsorption_energy_eV": {"r²SCAN+rVV10": -3.73, "rev-vdW-DF2": -3.18, "vdW-DF2": -1.83}, "agreement": "The 3 functionals agree on the sign. They span 1.90 eV, or 51% of r²SCAN+rVV10's value.", "in_r²SCAN+rVV10": {"geometry": {"about": "A bond here is a distance within 0.4 Å of the sum of two covalent radii, or 0.3 Å with H.", "binding": "Its Hf is bonded to 1 Ni and 1 Si of the surface; 2 of its N are each bonded to 1 Si of the surface.", "bonds_to_the_surface": {"adsorbate Hf (which had bonds to 4 N) to surface Ni": {"ang": [2.99], "bond_index_ICOBI": [0.17]}, "adsorbate N (which had bonds to 2 C and 1 Hf) to surface Si": {"ang": [1.84, 1.86], "bond_index_ICOBI": [0.69, 0.66]}, "adsorbate Hf (which had bonds to 4 N) to surface Si": {"ang": [2.96], "bond_index_ICOBI": [0.36]}}, "height_of_its_lowest_N_over_the_outermost_Ni_and_Si_ang": 1.94, "its_most_changed_bonds_free_and_adsorbed_ang": {"Hf–N": [[2.034, 2.415], [2.035, 2.386], [2.034, 2.047], [2.034, 2.038]], "C–N": [[1.445, 1.493], [1.449, 1.484], [1.449, 1.481], [1.445, 1.471]], "C–H": [[1.1, 1.09], [1.1, 1.09], [1.101, 1.093], [1.1, 1.092]]}, "largest_move_in_the_slab_but_for_H_ang": {"Si": 0.21}, "shortest_distance_to_its_periodic_images_ang": 8.38}, "parts_of_the_energy_eV": {"straining_the_slab": 0.25, "straining_the_adsorbate": 3.46, "joining_the_two_in_those_shapes": -7.44}, "rVV10's_term_within_the_whole_eV": -1.16, "bader_charges_e": {"net_on_the_adsorbate's_atoms": -0.34, "at_its_closest_bonds_before_and_after": {"surface Ni": [-0.53, -0.67], "adsorbate N (which had bonds to 2 C and 1 Hf)": [-1.27, -1.5], "adsorbate Hf (which had bonds to 4 N)": [2.4, 2.31], "surface Si": [0.27, 0.86]}}, "dipole_of_the_free_adsorbate_debye": 0.01, "work_function_clean_and_covered_eV": [4.8, 3.84], "d_band_centre_of_the_clean_site_from_the_fermi_level_eV": {"Ni": -1.97}, "other_relaxed_structures": [{"binding": "Its Hf is bonded to 2 Ni of the surface; 2 of its N are each bonded to 1 Si of the surface. Within the slab 8 Ni–Si bonds opened.", "closest_bonds": ["adsorbate Hf (which had bonds to 4 N) to surface Ni, 2.64 Å", "adsorbate N (which had bonds to 2 C and 1 Hf) to surface Si, 1.85 Å"], "energy_from_the_same_zero_eV": -3.52}], "structure": {"about": "In Å, from the slab's nearest atom, with z along the outward normal.", "cell_ang": [[15.057, 0.0, 0.0], [-1.294, 15.001, 0.0], [0.0, 0.0, 31.0]], "adsorbate": ["Hf 1.26 1.97 2.02", "C -0.15 -1.00 2.54", "N -0.41 0.25 1.78", "C -1.74 0.73 2.20", "H -0.86 -1.78 2.24", "H 0.87 -1.35 2.35", "H -0.27 -0.81 3.61", "H -2.50 -0.05 2.06", "H -2.03 1.61 1.62", "H -1.70 1.00 3.26", "C 3.75 0.29 3.06", "N 2.41 0.82 3.26", "C 1.93 0.34 4.54", "H 3.73 -0.80 2.99", "H 4.19 0.66 2.13", "H 4.41 0.57 3.89", "H 0.91 0.67 4.74", "H 2.57 0.69 5.36", "H 1.94 -0.76 4.57", "C 4.03 3.56 2.59", "N 2.83 3.75 1.73", "C 2.25 5.05 2.14", "H 4.56 2.66 2.33", "H 3.73 3.51 3.64", "H 4.72 4.41 2.47", "H 1.35 5.27 1.55", "H 1.98 5.02 3.19", "H 2.98 5.85 1.98", "C 0.90 3.26 4.77", "N 0.27 2.98 3.49", "C -1.01 3.67 3.46", "H 1.91 2.86 4.82", "H 0.95 4.34 4.95", "H 0.32 2.83 5.60", "H -1.56 3.49 2.54", "H -1.64 3.37 4.31", "H -0.86 4.76 3.53"], "nearest_atoms_of_the_slab": ["Si 0.00 0.00 0.00", "Si 3.40 3.72 -0.04", "Ni -0.19 5.86 -0.17", "Ni -3.59 2.16 -0.24", "Ni 4.46 1.58 -0.34", "Si -3.76 -0.04 -0.32", "Si 3.17 7.45 -0.21", "Si -0.24 3.60 0.04", "Ni 1.06 -2.16 -0.31", "Si 4.32 -0.74 -0.30", "Ni 5.65 3.96 -0.22", "Ni 2.21 0.26 -0.25", "Ni -1.20 -3.51 -0.21", "Ni -2.46 4.51 -0.24", "Ni 1.57 4.11 -1.55", "Si 1.46 6.37 -1.61", "Ni -1.83 0.38 -1.53", "Si -1.88 2.70 -1.60", "Ni 0.96 8.23 -0.29", "Si 6.81 0.43 -0.20", "Ni 3.74 5.58 -1.48", "Ni 0.30 1.83 -1.48", "Si 2.58 1.99 -1.61", "Si -0.84 -1.77 -1.58"]}}, "as_the_other_functionals_relaxed_it": {"rev-vdW-DF2": {"lattice_longer_by_percent": 0.9, "bond_from_its_Hf_to_Ni_ang": 2.98}, "vdW-DF2": {"lattice_longer_by_percent": 4.0, "bond_from_its_Hf_to_Si_ang": 2.92, "clean_slab's_largest_move_from_r²SCAN+rVV10's_scaled_one_ang": 0.5}}, "orbital_levels_from_the_vacuum_eV": {"about": "An empty level within 1.2 eV of the vacuum is left out.", "r²SCAN+rVV10": {"free_adsorbate": {"highest_filled": -4.74}}}, "notes_on_the_results": {"doubts": ["It counts as whole, but has 1 Hf–N bond stretched by over 18%, and so has gone part of the way to a reaction."]}, "runs_below": "They are those on the slab with its adsorbate, and any that ran out of memory. The references' had like inputs, and are left out with their warnings. The first steps were stopped after six on purpose, which the DFT code can call a failure.", "run_times": ["run in the DFT code that needed more memory: 73 s on 8 vCPUs (AMD EPYC).", "relaxations with a learned potential, and not DFT (197 atoms): 52 s on one shared H100.", "search for poses with the learned potential PET-MAD-S 1.6.0 and D3 (197 atoms): 3,684 s on 16 vCPUs (AMD EPYC).", "r²SCAN+rVV10 first steps from several poses in the DFT code, 3 runs (197 atoms): 1,440 to 2,639 s each on 16 vCPUs (AMD EPYC).", "r²SCAN+rVV10 relaxation, 2 runs (197 atoms): 323 to 1,701 s each on 16 vCPUs (Intel Xeon).", "run in the DFT code that needed more memory: 866 s on 16 vCPUs (AMD EPYC).", "r²SCAN+rVV10 single point (197 atoms): 821 s on 32 vCPUs (AMD EPYC).", "r²SCAN+rVV10 single point (197 atoms): 604 s on 16 vCPUs (AMD EPYC).", "rev-vdW-DF2 relaxation (197 atoms): 554 s on 16 vCPUs (AMD EPYC).", "rev-vdW-DF2 single point (197 atoms): 150 s on 16 vCPUs (AMD EPYC).", "vdW-DF2 relaxation (197 atoms): 1,496 s on 16 vCPUs (AMD EPYC).", "vdW-DF2 single point (197 atoms): 217 s on 16 vCPUs (AMD EPYC)."]}